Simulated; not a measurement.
{"formula": "CuBC4N4", "space_group": "P-43m", "property": "surface energy and band edges", "of": {"face": "(1 1 1)", "terminations": ["N, with C (out of CuC) at 1.15 Å and B at 2.74 Å beneath it as cut", "Cu (out of CuC), with 3 N at 0.64 Å, 3 C at 1.03 Å and B at 1.55 Å beneath it as cut"]}, "method": {"name": "r²SCAN on a slab", "program": "dft"}, "notes": ["The cut isn't flat, but goes round some atoms.", "The cut breaks 4.0 Cu–N (1.93 Å) bonds per nm², for the two new faces together.", "The slab's two sides differ, so its energy and stress are their means, and any pair of numbers is in the order of the terminations.", "The slab is bare and stoichiometric. A learned potential (PET-OMat) chose its cut.", "The remaining notes are on the crystal's structure and ground state.", "The gap in r²SCAN is typically 20 to 30% too narrow, by our tests."], "caution": "Some of these results are doubtful; see the notes after them.", "structure": {"cell": {"a": 5.385}, "sites": [["Cu", "1a", 0, 0, 0], ["B", "1b", 0.5, 0.5, 0.5], ["C", "4e", 0.3303, 0.3303, 0.3303], ["N", "4e", 0.2067, 0.2067, 0.2067]], "relaxed_in": "r²SCAN", "starting_structure": "a measured one from the Crystallography Open Database", "slab": {"atoms": 60, "thickness_A": 18.7, "surface_cell": {"a": 7.62, "b": 7.62, "gamma": 60.0}}}, "values": {"mean_surface_energy_J_per_m2": null, "ionisation_energy_eV": null, "electron_affinity_eV": null}, "ground_state": {"method": "r²SCAN", "program": "dft", "energy_above_hull_meV_per_atom": 492, "magnetic_order": "none"}, "notes_on_the_results": {"notes": ["As cut, the slab has an electric field inside, from a polar cut or from charge that passes between its sides, and it wasn't relaxed. Another termination of this face needn't have one. Such a field tilts a slab's levels, and makes its energy depend on its thickness. So its figures are unreliable, and none is given as a value."], "on_the_method": {"known_error": "None applies, since it gives no value."}}, "run_times": {"this_property": ["The learned potential PET-OMat, first guess at the structure, which DFT may not use (10 atoms): 9 s on 4 vCPUs (Intel Xeon).", "The learned potential PET-OMat, screening and relaxations of candidate slabs, 5 runs (at most 128 atoms): from 3.5 min (1 face) to 12 min (8 faces) on 16 vCPUs, summing to 38 min.", "r²SCAN relaxation in a fixed cell, 2 runs (9 k-points, cell with vacuum, 5 steps): 25 s (30 atoms) and 38 s (50 atoms) on 4 vCPUs (AMD EPYC 9R45).", "r²SCAN single point, 9 runs: from 5 s (10 atoms, 72 k-points) to 3.8 min (60 atoms, 64 k-points, cell with vacuum) on 4 vCPUs, summing to 8.3 min.", "r²SCAN single point, 2 runs (9 k-points, cell with vacuum): 39 s (80 atoms) and 62 s (90 atoms) on 16 vCPUs.", "r²SCAN single point with band energies (50 atoms, 12 k-points, bands at 22 k-points, cell with vacuum): 4 s on one H100 GPU.", "r²SCAN single point with band energies (10 atoms, 54 k-points, bands at 1 k-point): 8 s on 4 vCPUs (Intel Xeon Platinum 8259CL).", "HSE06 single point with band energies (10 atoms, 32 k-points, bands at 2 k-points): 15 s on 16 vCPUs (AMD EPYC).", "r²SCAN single point with band energies (10 atoms, 32 k-points, bands at 1 k-point): 5 s on 4 vCPUs (Intel Xeon).", "r²SCAN single point with band energies (80 atoms, 9 k-points, bands at 14 k-points, cell with vacuum): 66 s on 16 vCPUs (AMD EPYC).", "r²SCAN single point, 4 runs: from 10 s (10 atoms, 80 k-points) to 81 s (10 atoms, 1,485 k-points) on 4 vCPUs (Intel Xeon), summing to 3.8 min.", "r²SCAN single point, 4 runs (cell with vacuum): from 16 s (50 atoms, 9 k-points) to 3.7 min (80 atoms, 55 k-points) on 16 vCPUs (AMD EPYC), summing to 5.1 min.", "HSE06 single point, 2 runs (cell with vacuum): 41 s (50 atoms, 4 k-points) and 81 s (30 atoms, 6 k-points) on 16 vCPUs.", "r²SCAN relaxation in a fixed cell, 2 runs (6 k-points, cell with vacuum): 35 s (50 atoms, 5 steps) and 51 s (80 atoms, 6 steps) on 16 vCPUs.", "Together these used 14 vCPU-hours and 4 s of an H100.", "These runs were for 5 cuts of its faces together."]}}